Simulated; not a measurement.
{"formula": "Co2RhPt3", "space_group": "Cmmm", "property": "plasma frequency and Fermi velocity", "method": {"name": "r²SCAN", "program": "The DFT code and BoltzTraP2 26.3.1", "known_error": "In our tests on 28 metals, its plasma frequencies missed the measured ones by 13% in the median and were mostly too high, most of all in the magnets Fe and FeSn, at 1.7 and 2.6 times the measured."}, "notes": ["BoltzTraP2 interpolated the bands from 1367 irreducible k-points. The sums over the Fermi surface are at 300 K, without spin–orbit coupling. The plasma frequency is Drude's, unscreened. All electrons are taken to have one mean free path λ, which isn't calculated. Correlations that make electrons heavier are left out.", "These are the figures of the magnetic order that is given, and can change much with that order.", "The remaining notes are on the crystal's structure and ground state.", "r²SCAN puts the magnetic metals Cr, Fe and Co too low in energy beside many of their compounds, so one that has been made can seem unstable, most of all where that element is among its competing phases.", "The magnetic orders were compared without spin–orbit coupling, which is strong on Rh, and can change which is lowest.", "r²SCAN can give a metal moments that are too large, or that the real one lacks, and can choose the wrong order."], "values": {"plasma_frequency_eV": 5.16, "rms_fermi_velocity_1e5_m_per_s": 4.65, "resistivity_times_mean_free_path_1e-16_ohm_m2": 10.3, "lowest_plasma_frequency_eV": 4.54, "highest_plasma_frequency_eV": 5.65, "resistivity_times_mean_free_path_along_best_axis_1e-16_ohm_m2": 9.11, "resistivity_times_mean_free_path_along_worst_axis_1e-16_ohm_m2": 11.2, "spin_polarisation_of_current_percent": 37}, "structure": {"cell": {"a": 3.811, "b": 11.386, "c": 7.655}, "sites": [["Co", "2a", 0, 0, 0], ["Co", "2d", 0, 0, 0.5], ["Co", "4i", 0, 0.3318, 0], ["Rh", "4j", 0, 0.3353, 0.5], ["Pt", "4l", 0, 0.5, 0.2412], ["Pt", "8n", 0, 0.1657, 0.2409]], "relaxed_in": "r²SCAN", "starting_structure": "a calculated one from the Alexandria database"}, "ground_state": {"method": "r²SCAN", "program": "dft", "energy_above_hull_meV_per_atom": 11, "magnetic_order": "ferromagnetic"}, "notes_on_the_results": {"notes": ["The plasma frequency is 5.65 eV along a, 5.24 along b and 4.54 along c, with a root mean square of 5.16.", "The resistivity times λ is 9.11 × 10⁻¹⁶ Ω m² along a, 10.8 along b and 11.2 along c, with a harmonic mean of 10.3.", "The mean plasma frequency is 4.28 eV for the majority spin and 2.90 eV for the minority spin, which add in squares. In these sums the two spins have 0.17 and 0.48 states per eV and atom, with root-mean-square velocities of 7.53 and 3.03 × 10⁵ m/s. With one relaxation time, the current's spin polarisation is 37%, in favour of the majority spin."]}, "run_times": {"this_property": ["r²SCAN single point with band energies, 12 runs (12 atoms, 600 k-points, spin-polarised): from 28 s (bands at 204 k-points) to 78 s (bands at 320 k-points) on 16 vCPUs, summing to 10 min.", "BoltzTraP2, band interpolation and Boltzmann transport, 4 runs (12 atoms, 26 bands): from 15 s (204 irreducible k-points) to 37 s (1,367 irreducible k-points) on 4 vCPUs, summing to 93 s.", "Together these used 2.8 vCPU-hours."]}}